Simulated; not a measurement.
{"formula": "CrSnS2", "space_group": "P2_1/m", "property": "magnetic ground state among collinear orders", "method": {"name": "r²SCAN+rVV10", "program": "dft", "known_error": "On metals of V to Ni other than oxides and halides in our tests, it told rightly whether a magnet has a net moment or is an antiferromagnet in 82 of 96, made strong magnets' net moments 14% too large on average, and gave moments to 13 of 22 that have no magnetic order. Its competing phases and elements may have used any of our builds. Put on one zero, their energies agreed within 0.13 meV per atom in nine of ten, but about one magnetic run in fifty ended in another state."}, "notes": ["The moments are spins alone, and a site's is that within a sphere whose radius is about 0.4 of its atom's shortest bond.", "A label such as S1 counts that element's sites, in the structure's order.", "The values with spin–orbit coupling rest on a further run, with no atom moved and the spins started along c. All the others leave it out.", "Plain r²SCAN's moments in the antiferromagnetic metals that we tested were about right where the measured ones are large, but 1 to 2 μB too high where those are about 2 μB or less. Plain r²SCAN also gives moments, small or large, to many metals that have no magnetic order.", "Without a U, r²SCAN+rVV10 can turn an insulating sulfide or selenide with moments into a metal, as r²SCAN did GaV₄S₈ in our tests, though most such metals had no gap in HSE06 either."], "caution": "Some of these results are doubtful; see the notes after them.", "structure": {"cell": {"a": 5.897, "b": 3.452, "c": 8.308, "beta": 103.61}, "sites": [["Cr", "2e", 0.2432, 0.25, 0.0013], ["Sn", "2e", 0.7481, 0.25, 0.4956], ["S", "2e", 0.6378, 0.25, 0.1573], ["S", "2e", 0.859, 0.25, 0.8323]], "relaxed_in": "r²SCAN+rVV10", "starting_structure": "a calculated one from the Alexandria database"}, "values": {"magnetic_order": "antiferromagnetic", "kind_of_order_is_decided_in_this_method": true, "net_moment_μB_per_formula_unit": 0.0, "site_moments_μB": {"Cr": [2.64, -2.64], "S1": [0.06, -0.06]}, "with_spin_orbit": {"sizes_of_spin_moments_μB": {"Cr": 2.63}}, "without_it_on_the_same_k_points": {"sizes_of_spin_moments_μB": {"Cr": 2.64}}, "list_of_orders": [{"order": "the ground state's order (spins opposed in half of the Cr–Cr pairs at 3.42 Å, none at 3.45 Å and none at 8.31 Å)", "energy_meV_per_magnetic_atom": -13.5}, {"order": "spins opposed in all of the Cr–Cr pairs at 3.42 Å, none at 3.45 Å and none at 8.31 Å", "energy_meV_per_magnetic_atom": -9.5}, {"order": "spins opposed in all of the Cr–Cr pairs at 3.42 Å, none at 3.45 Å and all at 8.31 Å", "energy_meV_per_magnetic_atom": -8.9}, {"order": "spins opposed in none of the Cr–Cr pairs at 3.42 Å, none at 3.45 Å and all at 8.31 Å", "energy_meV_per_magnetic_atom": -3.3}, {"order": "parallel spins", "energy_meV_per_magnetic_atom": 0}]}, "ground_state": {"method": "r²SCAN+rVV10", "program": "dft", "energy_above_hull_meV_per_atom": 33}, "notes_on_the_results": {"notes": ["By their coarse meshes of k-points, the list's energies can be several meV off.", "The crystal's relaxation began in space group P3m1 with 4 atoms in the primitive cell, and didn't keep that symmetry.", "Spins are opposed in all of the Cr–Cr pairs at 3.34 Å and in none at 3.45 Å. The spins form (100) layers 2.8 to 2.9 Å apart, two up and two down.", "This is the lowest state found from 19 collinear starts. The list's distances and energies, per Cr, are from rougher runs with fewer k-points, on one structure close to the final one. With the two compared states relaxed and with the full k-points, this state lies 18.8 meV per Cr below parallel spins. The list leaves out further states, from −1.5 up.", "Parallel spins gain 118 meV per Cr by a distortion that changes the crystal's symmetry, to which an opposed order led, and the comparison allows for that."]}}